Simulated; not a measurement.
{"formula": "Pt3AgB", "space_group": "P-6m2", "property": "plasma frequency and Fermi velocity", "method": {"name": "r²SCAN", "program": "The DFT code and BoltzTraP2 26.3.1", "known_error": "In our tests on 28 metals, its plasma frequencies missed the measured ones by 13% in the median and were mostly too high, most of all in the magnets Fe and FeSn, at 1.7 and 2.6 times the measured."}, "notes": ["BoltzTraP2 interpolated the bands from 453 irreducible k-points. The sums over the Fermi surface are at 300 K, without spin–orbit coupling. The plasma frequency is Drude's, unscreened. All electrons are taken to have one mean free path λ, which isn't calculated. Correlations that make electrons heavier are left out."], "caution": "The crystal's structure or ground state is in some doubt; see the notes after the results.", "structure": {"cell": {"a": 5.483, "c": 2.8}, "sites": [["Pt", "3j", 0.5045, 0.4955, 0], ["Ag", "1b", 0, 0, 0.5], ["B", "1d", "1/3", "2/3", 0.5]], "relaxed_in": "r²SCAN", "starting_structure": "a calculated one from the Alexandria database"}, "values": {"plasma_frequency_eV": 6.14, "rms_fermi_velocity_1e5_m_per_s": 8.17, "resistivity_times_mean_free_path_1e-16_ohm_m2": 11.1, "lowest_plasma_frequency_eV": 5.28, "highest_plasma_frequency_eV": 7.57, "resistivity_times_mean_free_path_along_best_axis_1e-16_ohm_m2": 7.42, "resistivity_times_mean_free_path_along_worst_axis_1e-16_ohm_m2": 14.7}, "ground_state": {"method": "r²SCAN", "program": "dft", "energy_above_hull_meV_per_atom": 12, "magnetic_order": "none"}, "notes_on_the_results": {"notes": ["The plasma frequency is 5.28 eV in the ab plane and 7.57 along c, with a root mean square of 6.14. On their own k-mesh, these sums have 0.32 states per eV and atom at the Fermi level.", "The resistivity times λ is 14.7 × 10⁻¹⁶ Ω m² in the ab plane and 7.42 along c, with a harmonic mean of 11.1.", "The remaining notes are on the crystal's structure and ground state.", "The crystal's relaxation began in space group C2 with 5 atoms in the primitive cell, and ended within 0.03 Å of the higher symmetry of space group P-6m2.", "The crystal lies 12 meV per atom above another structure of this formula, one from OQMD in space group C2/m."]}, "run_times": {"this_property": ["r²SCAN single point with band energies, 3 runs (5 atoms, 648 k-points): from 31 s (bands at 180 k-points) to 45 s (bands at 453 k-points) on 4 vCPUs (Intel Xeon), summing to 2.0 min.", "BoltzTraP2, band interpolation and Boltzmann transport, 2 runs (5 atoms, 6 bands): 14 s (180 irreducible k-points) and 21 s (453 irreducible k-points) on 4 vCPUs (AMD EPYC).", "Together these used 10 vCPU-minutes."]}}